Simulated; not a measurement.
{"formula": "CsMnBr3", "space_group": "P6_3/mmc", "property": "the elastic constants, and the bulk, shear and Young's moduli", "method": {"name": "small strains, starting from the crystal as relaxed in r²SCAN+D4", "program": "our DFT code", "run_in": "r²SCAN+D4", "as_run": ["Our DFT code strained the relaxed crystal, in r²SCAN+D4."], "in_general": "The cell is strained slightly along each independent direction, its atoms are relaxed, and the elastic constants are read from the stresses, in the ground state's own method and magnetic order. The moduli are Hill's means for a dense polycrystal at 0 K. They say how a perfect crystal gives at first, and nothing of when it yields or breaks. Our DFT code, VASP or ABINIT gives the forces and stresses, and our own scripts fit the constants to them. Outside our DFT code they also relax the atoms, and they correct VASP's stress for its cutoff."}, "notes": ["Our DFT code strained the relaxed crystal, in r²SCAN+D4."], "caution": "Some of these results are doubtful; see the notes after them.", "values": {"bulk_modulus_in_GPa": 17, "shear_modulus_in_GPa": 8, "Young's_modulus_in_GPa": 20}, "structure": {"cell": {"a": 7.623, "c": 6.43}, "sites": [["Cs", "2c", "1/3", "2/3", 0.25], ["Mn", "2a", 0, 0, 0], ["Br", "6h", 0.8376, 0.6752, 0.25]], "relaxed_in": "r²SCAN+D4", "starting_structure": "a measured one from the Crystallography Open Database"}, "notes_on_the_results": {"notes": ["Elastic constants in GPa (atoms relaxed under strains of about 1%, x along a and y in the plane of a and b, averaged over magnetic domains): C₁₁ = 30.6, C₁₂ = 10.5, C₁₃ = 6.3, C₃₃ = 43.7, C₄₄ = 4.0.", "A polycrystal, by Hill's mean: bulk modulus 16.7 GPa, shear modulus 7.8 GPa, Young's modulus 20.3 GPa, Poisson's ratio 0.30. The crystal is so anisotropic that the mean is only a rough guide, since Reuss's and Voigt's bounds put the shear modulus between 6.6 and 9.1 GPa.", "A scan of these strained cells with the program dftd4 found no sharp step in D4."]}, "run_times": {"this_calculation": ["Our DFT code, r²SCAN+D4 relaxation in a fixed cell for the elastic constants, 7 runs (20 atoms, 36 k-points, spin-polarised): from 37 s to 2.2 min (both of those: 4 steps) on 16 vCPUs, summing to 7.7 min.", "dftd4, D4 dispersion coefficients under strain (20 atoms): 2 s on 4 vCPUs (AMD EPYC).", "Together these used 2.0 vCPU-hours."]}}